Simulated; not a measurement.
{"formula": "Hf3VMn8", "space_group": "Cm", "property": "electric field gradients and quadrupole couplings", "method": {"name": "r²SCAN", "program": "dft", "known_error": "In our tests on 74 crystals, none a known magnet or with a U, 83 quadrupole couplings lay typically 10% from the measured ones, but small ones can be far off, and in four salts with nearly degenerate d orbitals Fe's Mössbauer splittings were mostly 1.6 to 3 times too large."}, "notes": ["The gradients are for atoms at rest. Vzz is the tensor's principal value of largest size. A coupling is the size of eQVzz/h, for the isotope's tabulated quadrupole moment Q (Stone, IAEA, INDC(NDS)-0833, 2021). A site's number counts its element's sites in the structure's order.", "Spin–orbit coupling is left out, which can move the gradients at and beside Hf. In our tests it moved some heavy elements' by next to nothing, and Bi's in Bi₂Se₃ by over half.", "The gradients are those of the magnetic state, whose order, uneven filling of the orbitals or slight distortion can give a site a gradient or an asymmetry that the structure's symmetry forbids. Where it makes a site's atoms differ, the largest is given. An NQR line leaves out the hyperfine field of that order, which would split it.", "The remaining notes are on the crystal's structure and ground state.", "A non-collinear magnetic order, of which none was calculated, may be lower.", "r²SCAN can give a metal moments that are too large, or that the real one lacks, and can choose the wrong order.", "r²SCAN's large moments on Mn made several metals' volumes over 5% too large in our tests."], "caution": "Some of these results are doubtful; see the notes after them.", "values": {"sites": {"Hf1": {"Vzz_1e21_V_per_m2": -3.17, "asymmetry": 0.65, "isotope": "177Hf", "quadrupole_coupling_size_MHz": 258, "highest_NQR_line_MHz": 52.8}, "Hf2": {"Vzz_1e21_V_per_m2": -1.27, "asymmetry": 0.66, "isotope": "177Hf", "quadrupole_coupling_size_MHz": 103, "highest_NQR_line_MHz": 21.2}, "Hf3": {"Vzz_1e21_V_per_m2": -10.0, "asymmetry": 0.24, "isotope": "177Hf", "quadrupole_coupling_size_MHz": 816, "highest_NQR_line_MHz": 174}, "V": {"Vzz_1e21_V_per_m2": -1.44, "asymmetry": 0.94, "Vzz_axis": "at 40° to its shortest bond (to Mn)", "isotope": "51V", "quadrupole_coupling_size_MHz": 1.81, "highest_NQR_line_MHz": 0.351}, "Mn1": {"Vzz_1e21_V_per_m2": -2.49, "asymmetry": 0.4, "isotope": "55Mn", "quadrupole_coupling_size_MHz": 19.8, "highest_NQR_line_MHz": 5.78}, "Mn2": {"Vzz_1e21_V_per_m2": -1.95, "asymmetry": 0.4, "isotope": "55Mn", "quadrupole_coupling_size_MHz": 15.6, "highest_NQR_line_MHz": 4.53}, "Mn3": {"Vzz_1e21_V_per_m2": -1.44, "asymmetry": 0.07, "isotope": "55Mn", "quadrupole_coupling_size_MHz": 11.5, "highest_NQR_line_MHz": 3.44}, "Mn4": {"Vzz_1e21_V_per_m2": 2.23, "asymmetry": 0.62, "isotope": "55Mn", "quadrupole_coupling_size_MHz": 17.8, "highest_NQR_line_MHz": 5.01}, "Mn5": {"Vzz_1e21_V_per_m2": 1.84, "asymmetry": 0.85, "isotope": "55Mn", "quadrupole_coupling_size_MHz": 14.7, "highest_NQR_line_MHz": 3.99}, "Mn6": {"Vzz_1e21_V_per_m2": -2.24, "asymmetry": 0.9, "isotope": "55Mn", "quadrupole_coupling_size_MHz": 17.9, "highest_NQR_line_MHz": 4.8}}}, "structure": {"cell": {"a": 8.637, "b": 5.151, "c": 8.784, "beta": 108.9}, "sites": [["Hf", "2a", 0, 0, 0], ["Hf", "2a", 0.1472, 0, 0.3738], ["Hf", "2a", 0.5255, 0, 0.5098], ["V", "2a", 0.6236, 0, 0.8784], ["Mn", "2a", 0.0764, 0, 0.6921], ["Mn", "2a", 0.3088, 0, 0.9447], ["Mn", "2a", 0.5769, 0, 0.1883], ["Mn", "2a", 0.8322, 0, 0.4391], ["Mn", "4b", 0.3255, 0.2503, 0.1907], ["Mn", "4b", 0.3287, 0.249, 0.6926]], "relaxed_in": "r²SCAN", "starting_structure": "a guess, made by putting other elements into a structure that a learned potential had relaxed, and scaling its cell"}, "ground_state": {"method": "r²SCAN", "program": "dft", "energy_above_hull_meV_per_atom": 84, "magnetic_order": "ferrimagnetic"}, "notes_on_the_results": {"notes": ["By Löwdin's projections, V's d orbitals hold 3.86 electrons, and dxy + dx²−y² − (dxz + dyz)/2 − dz² is −0.02, with z along the axis of Vzz. These counts move charge from anions to cations, so they compare only between sites with like neighbours, and to about 0.03 electron. A positive imbalance makes Vzz more positive, but uneven p orbitals, which aren't counted, often outweigh it.", "At Hf1, Hf2, Hf3, Mn1, Mn2, Mn3, Mn4, Mn5 and Mn6, a coarser mesh of k-points may change the gradient by up to a quarter, or by 0.04 × 10²¹ V/m² where it is small.", "Where the asymmetry is near 1, Vzz's sign and axis say little.", "The remaining notes are on the crystal's structure and ground state.", "The crystal's relaxation began in space group R3m with 12 atoms in the primitive cell, and didn't keep that symmetry."]}, "run_times": {"this_property": ["r²SCAN single point with electric field gradients, 2 runs (12 atoms, spin-polarised): 2.5 min (500 k-points) and 7.2 min (1,183 k-points) on 16 vCPUs (Intel Xeon).", "r²SCAN single point (12 atoms, 500 k-points, spin-polarised): 5.6 min on 16 vCPUs (Intel Xeon).", "Together these used 4.1 vCPU-hours."]}}